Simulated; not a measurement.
{"formula": "Ba3Pt2As4", "space_group": "C2/m", "property": "optical response and colour of a metal", "method": {"name": "r²SCAN+rVV10", "program": "dft", "known_error": "In our tests on 21 metals, its reflectance near 633 nm missed the measured one by 4 percentage points in the median, but by 19 to 28 in copper, TiN and AuAl₂, and in an earlier test by 38 in VN."}, "notes": ["The spectrum is that of independent particles, without local fields or spin–orbit coupling. The free electrons' damping isn't calculated, but taken as 0.1 eV. The transitions between bands are smeared by 0.1 eV, and their lifetimes, which would smooth peaks and dips, are left out.", "A reflectance is a flat surface's at normal incidence, and the colour is that of its mirror reflection in daylight. They and ε are means over polarisations. The film is free-standing and has that mean ε, and the sunlight is AM1.5G. The sphere is far smaller than the wavelength, and a value for a range is a mean over photon energy.", "The lowest plasmon is taken as the first energy at which ε₁ rises through zero with an ε₂ under 2, or under 5 if that zero is sharp. The strongest peak of energy loss can lie far higher. Over 8 eV ε₁ often grazes zero, so the plasmon can be many eV wide, and another zero could have counted. Its energy hasn't been tested against measurement."], "values": {"unscreened_plasma_energy_of_free_electrons_eV": 2.28, "least_unscreened_plasma_energy_over_polarisations_eV": 1.25, "polarisation_of_plasmon_and_onset": "in the direction in which the crystal conducts best", "lowest_plasmon_eV": 12.14, "interband_onset_eV": null, "reflectance_percent": {"450 nm": 40, "550 nm": 41, "633 nm": 44, "650 nm": 44}, "permittivity_at_633_nm": {"ε1": 6.1, "ε2": 17}, "interband_ε2": {"0.5 eV": 12, "0.75 eV": 5.4, "1 eV": 6.7, "1.25 eV": 12, "1.5 eV": 16, "2 eV": 16, "3 eV": 9.9, "5 eV": 5.9}, "colour_CIELAB": {"L*": 70, "a*": 3, "b*": 2, "C*": 3}, "sunlight_absorbed_by_an_opaque_piece_percent": 59, "daylight_through_a_10_nm_film_percent": 32, "width_of_hyperbolic_range_eV": 0.05, "absorption_of_a_small_sphere_in_water_um2_per_um3": {"400 to 700 nm": 13, "700 to 1350 nm": 4.0}, "mean_interband_ε2_from_800_to_2500_nm": 9.5}, "structure": {"cell": {"a": 12.065, "b": 4.421, "c": 8.847, "beta": 95.14}, "sites": [["Ba", "2a", 0, 0, 0], ["Ba", "4i", 0.3342, 0, 0.3345], ["Pt", "4i", 0.3838, 0, 0.7116], ["As", "4i", 0.0491, 0, 0.3736], ["As", "4i", 0.2926, 0, 0.9468]], "relaxed_in": "r²SCAN+rVV10", "starting_structure": "a calculated one from the Alexandria database"}, "ground_state": {"method": "r²SCAN+rVV10", "program": "dft", "energy_above_hull_meV_per_atom": 20, "magnetic_order": "none"}, "notes_on_the_results": {"notes": ["The free electrons' plasma energy is 2.28 eV (3.0 along b, 2.3 at 38° from c and 1.2 at 44° from a). The plasmon is given for light polarised in the direction in which the crystal conducts best. That polarisation's ε₁ first rises through zero at 0.82 eV, but with an ε₂ of 6.1 that is too damped to count as a plasmon. The lowest zero that is sharp, or has little loss, is the plasmon at 12.14 eV.", "Up to 8 eV, the mean ε₂ of the transitions between bands has a local peak of 17 at 1.8 eV. For light polarised in the direction in which the crystal conducts best, the ε₂ of the transitions between bands is already over 1 at 0.3 eV, the lowest energy that is looked at, so no onset is given. A clear window, in which it stays under 1 just above the plasmon, is looked for only where the plasmon lies under 5 eV.", "At 633 nm, by axis, ε is 5.3 + 21i along b, 5.5 + 18i at 19° from a and 7.5 + 11i at 24° from c. Depending on the polarisation, the reflectance runs from 29 to 52%, a contrast of 24 points by the unrounded values.", "The absorption of a small sphere of it in water has no strong, clear peak between 0.5 and 5 eV, but rises to 53 μm² per μm³ by 5 eV. The sphere's plasmon needs ε₁ near −3.5 and a small ε₂.", "From 0.60 eV to 0.65 eV the crystal is hyperbolic: ε₁ is negative for one polarisation and positive for another, and in both larger in size than ε₂. The loss matters least at 0.62 eV, where ε is −14 + 13i along b and 7.1 + 6.1i at 21° from c. Its lower end is set by the positive ε₁, and just beyond it ε is 6.4 + 6.7i at 21° from c. Its upper end is set by the negative ε₁, and just beyond it ε is −11 + 11i along b."]}, "run_times": {"this_property": ["r²SCAN+rVV10 single point with independent-particle optics (9 atoms, 240 k-points, 154 bands, k·p interpolation between the k-points): 46 s on 16 vCPUs (AMD EPYC)."]}}